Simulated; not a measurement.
{"formula": "NiPdAuIn", "space_group": "F-43m", "property": "orbital make-up of the electronic states", "method": {"name": "r²SCAN, with Löwdin's projections of the states", "program": "our DFT code", "known_error": "In our tests on 61 crystals, our DFT code and VASP agreed within 0.05 eV on a centre and 1 point on a share nine times in ten, but another choice of orbitals often changes a share by 10 to 60% of itself, and typically moves a centre by 0.1 eV, or by 0.3 for an early metal's d and 0.7 for a metal's p."}, "notes": ["Our DFT code projects the states on free atoms' orbitals, made orthogonal by Löwdin's method, and our own script averages over energy, so counts and shares are approximate.", "A shell's centre is the mean energy of the middle 80% of its filled states, over all its element's atoms, and its marks are the means around their 10% and 90% points. Its count includes its share of the bonds, so a formally empty shell has one too.", "Energies are from the Fermi level, and states are counted down to −12 eV, or −17 for In 5s and In 5p. A shell may have gaps between its marks, so its centre is a mean and needn't be a level. Weight in a distant band can pull a mark far out, and the centre too.", "Densities of states are of both spins, and are converged to about 5%, except beside narrow peaks and in dips. Those at the Fermi level are averaged over about 0.1 eV, so beside a steep edge they take in its tail.", "The rest of the states lies in shells that aren't named, such as most elements' outer s, or in no orbital, as between the atoms. Most metals' empty p shells aren't projected on, so their neighbours' counts and shares take in part of that weight.", "These states are calculated without spin–orbit coupling, which would split Au 5d and In 5p."], "structure": {"cell": {"a": 6.3}, "sites": [["Ni", "4a", 0, 0, 0], ["Pd", "4b", 0.5, 0.5, 0.5], ["Au", "4c", 0.25, 0.25, 0.25], ["In", "4d", 0.75, 0.75, 0.75]], "relaxed_in": "r²SCAN", "starting_structure": "a calculated one from the Open Quantum Materials Database"}, "values": {"filled_shells": {"Ni 3d": {"electrons_per_atom": 9.0, "centre_eV": -1.23, "lower_mark_eV": -2.7, "upper_mark_eV": -0.7}, "Pd 4d": {"electrons_per_atom": 9.4, "centre_eV": -3.11, "lower_mark_eV": -5.4, "upper_mark_eV": -1.5}, "Au 5d": {"electrons_per_atom": 9.7, "centre_eV": -4.69, "lower_mark_eV": -5.9, "upper_mark_eV": -2.1}, "In 5s": {"electrons_per_atom": 1.2, "centre_eV": -6.41, "lower_mark_eV": -8.6, "upper_mark_eV": -2.1}, "In 5p": {"electrons_per_atom": 2.3, "centre_eV": -3.8, "lower_mark_eV": -6.8, "upper_mark_eV": -0.9}}, "states_at_the_fermi_level_per_eV_per_atom": 0.47, "mean_states_per_eV_per_atom_in_ranges_from_the_fermi_level": {"−1.5 to 0 eV": 1.39, "−0.3 to 0 eV": 0.56, "0 to 0.3 eV": 0.42, "0 to 1.5 eV": 0.34}, "shares_at_the_fermi_level_percent": {"Ni 3d": 42, "In 5p": 22, "Pd 4d": 14, "Au 5d": 5, "In 5s": 3, "the rest": 14}, "states_at_the_fermi_level_per_eV_per_atom_of_its_element": {"Ni 3d": 0.79, "Pd 4d": 0.26, "Au 5d": 0.1, "In 5s": 0.06, "In 5p": 0.4}}, "ground_state": {"method": "r²SCAN", "program": "our DFT code", "energy_above_hull_meV_per_atom": 90, "magnetic_order": "none"}, "notes_on_the_results": {"notes": ["Within 1.5 eV of the Fermi level the density of states, per eV and atom and averaged over about 0.1 eV, is highest (3.52) at −0.90 eV. It stays above half of that from −1.08 to −0.73 eV. Within 1.5 eV of the Fermi level it is lowest (0.26) at the upper end of that range."]}, "run_times": {"this_property": ["Our DFT code, r²SCAN single point with density of states (4 atoms, 10×10×10 k-mesh, 18×18×18 k-mesh for the density of states): 36 s on 4 vCPUs (Intel Xeon)."]}}